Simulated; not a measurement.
{"formula": "C14H17FN2O2S", "space_group": "P2_1", "property": "electric field gradients and quadrupole couplings", "method": {"name": "r²SCAN+rVV10", "program": "dft", "known_error": "In our tests on 74 crystals, 83 quadrupole couplings of various elements lay typically 10% from the measured ones, and within 25% four times in five, though small ones can be far off."}, "notes": ["The gradients are for atoms at rest. Vzz is the tensor's principal value of largest size. A coupling is the size of eQVzz/h, for the isotope's tabulated quadrupole moment Q (Stone, IAEA, INDC(NDS)-0833, 2021). A site's number counts its element's sites in the structure's order.", "Our tests had no ²H, and no ¹⁴N in a molecule. Where water or a CH₃, NH₃ or NH₄ group turns, a measured coupling is an average, and can be far smaller.", "The remaining notes are on the crystal's structure and ground state.", "In a crystal of molecules, the gap in r²SCAN+rVV10 was typically 35 to 45% narrower than by G₀W₀ in our tests."], "caution": "Some of these results are doubtful; see the notes after them.", "structure": {"cell": {"a": 5.817, "b": 10.77, "c": 10.978, "beta": 102.02}, "sites": [["C", "2a", 0.0269, 0, 0.1613], ["C", "2a", 0.0457, 0.4748, 0.9655], ["C", "2a", 0.0711, 0.8524, 0.8493], ["C", "2a", 0.0956, 0.9004, 0.9776], ["C", "2a", 0.1102, 0.6046, 0.4291], ["C", "2a", 0.1368, 0.0954, 0.5461], ["C", "2a", 0.154, 0.3279, 0.2408], ["C", "2a", 0.2036, 0.737, 0.4492], ["C", "2a", 0.2389, 0.9539, 0.2286], ["C", "2a", 0.2768, 0.5115, 0.5051], ["C", "2a", 0.2813, 0.7692, 0.8524], ["C", "2a", 0.305, 0.8493, 0.0463], ["C", "2a", 0.3774, 0.8785, 0.1711], ["C", "2a", 0.3882, 0.1916, 0.9846], ["H", "2a", 0.0829, 0.5553, 0.7913], ["H", "2a", 0.0828, 0.8026, 0.3929], ["H", "2a", 0.1308, 0.1246, 0.4501], ["H", "2a", 0.1683, 0.2456, 0.2988], ["H", "2a", 0.2093, 0.512, 0.0187], ["H", "2a", 0.2013, 0.0002, 0.5578], ["H", "2a", 0.2009, 0.4185, 0.4991], ["H", "2a", 0.2205, 0.7607, 0.5475], ["H", "2a", 0.261, 0.155, 0.6081], ["H", "2a", 0.2306, 0.246, 0.9492], ["H", "2a", 0.2985, 0.9747, 0.3264], ["H", "2a", 0.3138, 0.3591, 0.2138], ["H", "2a", 0.3119, 0.5411, 0.6024], ["H", "2a", 0.3758, 0.7459, 0.4251], ["H", "2a", 0.3634, 0.1363, 0.0639], ["H", "2a", 0.4429, 0.5082, 0.4738], ["H", "2a", 0.423, 0.1319, 0.9102], ["O", "2a", 0.3269, 0.5795, 0.2357], ["O", "2a", 0.3277, 0.71, 0.766], ["N", "2a", 0.0036, 0.923, 0.7316], ["N", "2a", 0.4112, 0.7719, 0.9718], ["S", "2a", 0.0846, 0.5763, 0.26], ["F", "2a", 0.4183, 0.3341, 0.7625]], "relaxed_in": "r²SCAN+rVV10", "starting_structure": "a measured one from the Crystallography Open Database"}, "values": {"sites": {"C1": {"Vzz_1e21_V_per_m2": 2.67, "asymmetry": 0.17}, "C2": {"Vzz_1e21_V_per_m2": 2.54, "asymmetry": 0.19}, "C3": {"Vzz_1e21_V_per_m2": 2.47, "asymmetry": 0.14}, "C4": {"Vzz_1e21_V_per_m2": 1.54, "asymmetry": 0.85}, "C5": {"Vzz_1e21_V_per_m2": 2.1, "asymmetry": 0.06}, "C6": {"Vzz_1e21_V_per_m2": 0.93, "asymmetry": 0.41}, "C7": {"Vzz_1e21_V_per_m2": -2.44, "asymmetry": 0.92}, "C8": {"Vzz_1e21_V_per_m2": 0.98, "asymmetry": 0.45}, "C9": {"Vzz_1e21_V_per_m2": 2.34, "asymmetry": 0.32}, "C10": {"Vzz_1e21_V_per_m2": 0.92, "asymmetry": 0.04}, "C11": {"Vzz_1e21_V_per_m2": 3.07, "asymmetry": 0.65}, "C12": {"Vzz_1e21_V_per_m2": -2.41, "asymmetry": 0.17}, "C13": {"Vzz_1e21_V_per_m2": 4.14, "asymmetry": 0.78}, "C14": {"Vzz_1e21_V_per_m2": 3.82, "asymmetry": 0.12}, "H1": {"Vzz_1e21_V_per_m2": 2.81, "asymmetry": 0.07, "isotope": "2H", "quadrupole_coupling_size_MHz": 0.194, "highest_NQR_line_MHz": 0.149}, "H2": {"Vzz_1e21_V_per_m2": 2.76, "asymmetry": 0.04, "isotope": "2H", "quadrupole_coupling_size_MHz": 0.191, "highest_NQR_line_MHz": 0.145}, "H3": {"Vzz_1e21_V_per_m2": 2.82, "asymmetry": 0.02, "isotope": "2H", "quadrupole_coupling_size_MHz": 0.195, "highest_NQR_line_MHz": 0.148}, "H4": {"Vzz_1e21_V_per_m2": 2.86, "asymmetry": 0.03, "isotope": "2H", "quadrupole_coupling_size_MHz": 0.198, "highest_NQR_line_MHz": 0.15}, "H5": {"Vzz_1e21_V_per_m2": 2.83, "asymmetry": 0.07, "isotope": "2H", "quadrupole_coupling_size_MHz": 0.195, "highest_NQR_line_MHz": 0.15}, "H6": {"Vzz_1e21_V_per_m2": 2.8, "asymmetry": 0.04, "isotope": "2H", "quadrupole_coupling_size_MHz": 0.193, "highest_NQR_line_MHz": 0.147}, "H7": {"Vzz_1e21_V_per_m2": 2.81, "asymmetry": 0.02, "isotope": "2H", "quadrupole_coupling_size_MHz": 0.194, "highest_NQR_line_MHz": 0.147}, "H8": {"Vzz_1e21_V_per_m2": 2.67, "asymmetry": 0.03, "isotope": "2H", "quadrupole_coupling_size_MHz": 0.184, "highest_NQR_line_MHz": 0.14}, "H9": {"Vzz_1e21_V_per_m2": 2.74, "asymmetry": 0.04, "isotope": "2H", "quadrupole_coupling_size_MHz": 0.189, "highest_NQR_line_MHz": 0.144}, "H10": {"Vzz_1e21_V_per_m2": 2.75, "asymmetry": 0.08, "isotope": "2H", "quadrupole_coupling_size_MHz": 0.19, "highest_NQR_line_MHz": 0.146}, "H11": {"Vzz_1e21_V_per_m2": 2.91, "asymmetry": 0.07, "isotope": "2H", "quadrupole_coupling_size_MHz": 0.201, "highest_NQR_line_MHz": 0.154}, "H12": {"Vzz_1e21_V_per_m2": 2.77, "asymmetry": 0.05, "isotope": "2H", "quadrupole_coupling_size_MHz": 0.192, "highest_NQR_line_MHz": 0.146}, "H13": {"Vzz_1e21_V_per_m2": 2.73, "asymmetry": 0.03, "isotope": "2H", "quadrupole_coupling_size_MHz": 0.189, "highest_NQR_line_MHz": 0.143}, "H14": {"Vzz_1e21_V_per_m2": 2.78, "asymmetry": 0.03, "isotope": "2H", "quadrupole_coupling_size_MHz": 0.192, "highest_NQR_line_MHz": 0.146}, "H15": {"Vzz_1e21_V_per_m2": 2.73, "asymmetry": 0.07, "isotope": "2H", "quadrupole_coupling_size_MHz": 0.189, "highest_NQR_line_MHz": 0.145}, "H16": {"Vzz_1e21_V_per_m2": 2.8, "asymmetry": 0.03, "isotope": "2H", "quadrupole_coupling_size_MHz": 0.193, "highest_NQR_line_MHz": 0.146}, "H17": {"Vzz_1e21_V_per_m2": 2.67, "asymmetry": 0.07, "isotope": "2H", "quadrupole_coupling_size_MHz": 0.185, "highest_NQR_line_MHz": 0.142}, "O1": {"Vzz_1e21_V_per_m2": 14.0, "asymmetry": 0.46, "isotope": "17O", "quadrupole_coupling_size_MHz": 8.66, "highest_NQR_line_MHz": 2.5}, "O2": {"Vzz_1e21_V_per_m2": -13.9, "asymmetry": 0.23, "isotope": "17O", "quadrupole_coupling_size_MHz": 8.59, "highest_NQR_line_MHz": 2.55}, "N1": {"Vzz_1e21_V_per_m2": -7.91, "asymmetry": 0.86, "Vzz_axis": "at 62° to its shortest bond (to C)", "isotope": "14N", "quadrupole_coupling_size_MHz": 3.91, "highest_NQR_line_MHz": 3.77}, "N2": {"Vzz_1e21_V_per_m2": -7.55, "asymmetry": 0.15, "Vzz_axis": "at 87° to its shortest bond (to C)", "isotope": "14N", "quadrupole_coupling_size_MHz": 3.73, "highest_NQR_line_MHz": 2.94}, "S": {"Vzz_1e21_V_per_m2": -19.8, "asymmetry": 0.58, "isotope": "33S", "quadrupole_coupling_size_MHz": 33.2, "highest_NQR_line_MHz": 17.5}, "F": {"Vzz_1e21_V_per_m2": 28.1, "asymmetry": 0.14}}}, "ground_state": {"method": "r²SCAN+rVV10", "program": "dft", "energy_above_hull_meV_per_atom": 244, "magnetic_order": "none"}, "notes_on_the_results": {"notes": ["By Löwdin's projections, N1's p orbital along the axis of Vzz holds 1.57 electrons, and the two across it 1.17 each on average; N2's p orbital along the axis of Vzz holds 1.55 electrons, and the two across it 1.18 each on average. These counts move charge from anions to cations, so they compare only between sites with like neighbours, and to about 0.03 electron. In our tests such counts followed large changes of a gradient, but not always those of about 10%.", "Where the asymmetry is near 1, Vzz's sign and axis say little."]}, "run_times": {"this_property": ["r²SCAN+rVV10 single point with electric field gradients (74 atoms, 60 k-points): 43 s on 16 vCPUs (Intel Xeon).", "r²SCAN+rVV10 single point (74 atoms, 60 k-points): 40 s on 16 vCPUs (AMD EPYC).", "Together these used 22 vCPU-minutes."]}}